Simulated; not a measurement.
{"formula": "Cs2H2Cl3F", "space_group": "Fmm2", "property": "refractive index and optical absorption", "method": {"name": "r²SCAN+rVV10 by independent particles, moved to HSE06's gap, without excitons, local fields, phonons or spin–orbit coupling", "program": "dft", "known_error": "In our tests on 54 crystals with direct gaps over 1.2 eV, it missed the refractive index measured below the gap by 3% on average, while Abbe numbers were about a quarter too high, and absorption near the edge was often only half the measured."}, "notes": ["The onsets rest on HSE06's gap, which is too narrow in such halides, and leave out excitons, which lower a real edge and so take back part of that error. In our tests on five, that gap lay from 1.5 eV under the measured edge of absorption to 0.3 above it.", "The remaining notes are on the crystal's structure and ground state.", "The gap of a halide in r²SCAN+rVV10 is typically 25 to 35% too narrow, by our tests."], "values": {"refractive_index_at_long_wavelengths": 1.58, "electronic_permittivity": 2.49, "refractive_index_at_589_nm": 1.59, "refractive_index_at_589_nm_by_polarisation": {"along a": 1.55, "along b": 1.64, "along c": 1.58}, "birefringence_at_long_wavelengths": 0.083, "birefringence_at_589_nm": 0.088, "abbe_number": 52, "onset_of_direct_absorption_at_1_per_μm_eV": 6.6, "onset_above_band_gap_eV": 0.37, "onset_of_direct_absorption_at_10_per_μm_eV": 7.4, "direct_absorption_at_589_nm_per_μm": 0, "efficiency_of_an_ideal_solar_cell_0.5_μm_thick_by_direct_absorption_percent": 0.0}, "structure": {"cell": {"a": 8.577, "b": 9.856, "c": 10.205}, "sites": [["Cs", "8b", 0.25, 0.25, 0], ["H", "4a", 0, 0, 0.1946], ["H", "4a", 0, 0, 0.7469], ["Cl", "4a", 0, 0, 0.3762], ["Cl", "8c", 0, 0.1569, 0.7498], ["F", "4a", 0, 0, 0.0978]], "relaxed_in": "r²SCAN+rVV10", "starting_structure": "a calculated one from the Open Quantum Materials Database"}, "ground_state": {"method": "r²SCAN+rVV10", "program": "dft", "energy_above_hull_meV_per_atom": 23, "magnetic_order": "none"}, "notes_on_the_results": {"notes": ["Every transition is moved up by 0.81 eV, which makes the least direct gap 6.23 eV, as in HSE06. That is also its band gap.", "The transition across r²SCAN+rVV10's least direct gap, at Γ, is weak: its Kane energy 2|p|²/m is 0.76 eV, as a mean over polarisations (0.00 along a, 2.3 along b and 0.00 along c). The first transition at that point whose mean Kane energy is 1 eV or more lies 0.35 eV higher.", "Direct absorption that is under 1 per μm, but can still matter in a thick piece, begins at the least direct gap of 6.23 eV.", "Some polarisation reaches 1 per μm at 6.30 eV, and at 6.94 eV all of them do, a spread of 0.64 eV. By axis, it is first reached at 6.61 eV along a, 6.30 eV along b and 6.94 eV along c.", "Up to 13 eV, the mean ε₂, smoothed by 0.1 eV, has a peak of 3.3 at 9.3 eV."]}, "run_times": {"this_property": ["HSE06 single point with band energies (8 atoms, 3×3×3 k-mesh, bands at 4 k-points): 10 s on 16 vCPUs (Intel Xeon).", "r²SCAN+rVV10 single point with independent-particle optics (8 atoms, 72 k-points, 36-point k-mesh for the optics, 64 bands, k·p interpolation between the k-points): 36 s on 4 vCPUs (Intel Xeon).", "r²SCAN+rVV10 single point with independent-particle optics (8 atoms, 72 k-points, 1 k-point for the optics, 23 empty bands): 45 s on 4 vCPUs (Intel Xeon).", "Together these used 8.1 vCPU-minutes."]}}